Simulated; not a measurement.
{"formula": "MoTe1.933O0.067", "space_group": "P6_3/mmc", "property": "random alloy", "of": {"alloy": "Mo(Te1-xOx)2", "x": 0.033}, "method": {"name": "r²SCAN+rVV10 on a special quasirandom cell of 90 atoms, at 0 K and without the entropy of mixing; the gap is HSE06's without spin–orbit coupling, self-consistent on one k-point, plus what a dense mesh adds in the end members, and with degenerate band edges averaged", "program": "The DFT code, and icet 4.0 for the arrangement", "known_error": "In our tests on 150 semiconductors to which it gave 1 to 4 eV, HSE06 missed the measured gap by 0.3 eV on average, and was up to about 1 eV too narrow in ionic ones."}, "notes": ["In our tests two codes' mixing energies differed by up to 1.3 meV per atom, which here would be 0.06 eV in the interaction parameter.", "The cell holds only 2 O atoms, so it is a rough stand-in for a random alloy, above all for the bowing.", "The distances are means over each shared site's 3 nearest atoms.", "The formation energy is relative to bcc Mo, trigonal Te and O₂ molecules.", "Our list of phases has no other structure of this formula, so none was compared.", "Coordinates of k are in the reciprocal axes of the conventional cell."], "values": {"band_gap_eV": 1.21, "band_gap_with_spin_orbit_eV": 1.2, "gap_type": "indirect", "valence_top_at": "Γ", "conduction_bottom_at": "near k = (0.2, 0.2, 0)", "least_direct_gap_eV": 1.42, "gaps_to_the_conduction_edge_at_other_points_eV": {"K": 1.33}, "bowing_at_this_x_eV": 0.86, "end_members_gaps_in_this_structure_eV": {"MoTe2": 1.19, "MoO2": 1.18}, "mixing_energy_meV_per_atom": 21.6, "interaction_parameter_eV_per_shared_site": 1.006, "formation_energy_eV_per_atom": -0.343, "density_g_per_cm3": 7.49, "volume_Å3_per_atom": 25.4, "volume_above_vegards_law_percent": 1.3, "mean_nearest_neighbour_distances_Å": {"Mo–Te": 2.72, "Mo–O": 2.06}}, "structure": {"cell": {"a": 3.512, "c": 14.265}, "sites": [["Mo", "2c", "1/3", "2/3", 0.25], [{"Te": 0.967, "O": 0.033}, "4f", "1/3", "2/3", 0.6254]], "relaxed_in": "r²SCAN+rVV10", "starting_structure": "one between the relaxed MoTe2 and MoO2, both begun in the structure of MoTe2, which is a measured one from the Crystallography Open Database"}, "ground_state": {"method": "r²SCAN+rVV10", "program": "dft", "energy_above_hull_meV_per_atom": 24}, "notes_on_the_results": {"notes": ["The bowing is of the gap from Γ to near k = (0.2, 0.2, 0), which is 1.19 eV in MoTe2 and 2.63 in MoO2.", "The structure is the supercell's average, in MoTe2's symmetry, and the atoms lie up to 0.86 Å from its sites. A learned potential took the relaxation's first steps, and DFT finished it."]}, "run_times": {"this_property": ["r²SCAN+rVV10 single point, 11 runs (6 atoms): from 2 s (98 k-points) to 15 s (120 k-points) on 4 vCPUs, summing to 74 s.", "r²SCAN+rVV10 relaxation, 8 runs (6 atoms): from 6 s (300 k-points, 2 steps) to 10 s (128 k-points, 9 steps) on 4 vCPUs, summing to 63 s.", "r²SCAN+rVV10 relaxation (90 atoms, 2×2×2 k-mesh, 6 steps): 3.2 min on 16 vCPUs (AMD EPYC).", "r²SCAN+rVV10 single point with band energies, 7 runs (6 atoms): from 5 s (243 k-points, bands at 14 k-points) to 13 s (243 k-points, bands at 91 k-points) on 4 vCPUs, summing to 53 s.", "r²SCAN+rVV10 single point with band energies (90 atoms, 1 k-point, bands at 5 k-points): 59 s on 16 vCPUs (AMD EPYC).", "r²SCAN+rVV10+SOC single point with band energies, 3 runs (6 atoms): from 9 s (15 k-points, bands at 4 k-points) to 23 s (98 k-points, bands at 8 k-points) on 4 vCPUs, summing to 49 s.", "The learned potential PET-MAD, first guess at the structure, which DFT may not use (6 atoms): 15 s on 4 vCPUs (AMD EPYC).", "The learned potential PET-MAD, relaxations of the shaken end members, with the choice of their supercell (90 atoms): 29 s on 4 vCPUs (Intel Xeon).", "HSE06 single point with band energies, 4 runs (6 atoms, bands at 4 k-points): from 10 s to 22 s (both of those: 15 k-points) on 16 vCPUs (AMD EPYC), summing to 63 s.", "icet and the learned potential PET-MAD, search for a special quasirandom structure, and its relaxation to start DFT from (90 atoms): 35 s on 4 vCPUs (Intel Xeon).", "HSE06 single point with unfolded bands (90 atoms, 1 k-point, bands at 3 k-points): 72 min on 32 vCPUs (AMD EPYC).", "Together these used 40 vCPU-hours.", "Of these, the runs added for a random alloy's supercell (methods run: r²SCAN+rVV10, a learned potential, HSE06, r²SCAN+rVV10+SOC) used 40 vCPU-hours.", "A calculation may also rest on runs that weren't added for it.", "Its runs, timed or not, include those on its pure end members."]}}